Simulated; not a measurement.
{"formula": "CuAs2O4", "space_group": "P4_2/mbc", "property": "the optical frequencies, with the atoms that move in each", "method": {"name": "lattice dynamics at Γ, starting from the crystal as relaxed in r²SCAN+U (U = 3 eV on Cu)", "program": "our DFT code", "run_in": "r²SCAN+U", "as_run": ["Our DFT code calculated the vibrations at Γ from displacements in r²SCAN+U, for the relaxed crystal, in its magnetic order."], "in_general": "The harmonic frequencies at the zone centre of the primitive cell are calculated in the ground state's own method and magnetic order, for a metal or an insulator. They leave out the longitudinal shift, anharmonicity and the rest of the zone, so they can't show that a crystal is stable. Against 15 or more crystals' measurements, r²SCAN's and HSE06's highest frequency was typically 2 or 3% off, more if soft. Our DFT code gives the force constants, or VASP the forces on displaced atoms, from which our own scripts take them. The scripts impose the crystal's symmetry and the acoustic sum rule, and find the modes."}, "notes": ["Our DFT code calculated the vibrations at Γ from displacements in r²SCAN+U, for the relaxed crystal, in its magnetic order."], "structure": {"cell": {"a": 8.648, "c": 5.553}, "sites": [["Cu", "4d", 0, 0.5, 0.25], ["As", "8h", 0.1598, 0.2022, 0], ["O", "8g", 0.2031, 0.7031, 0.25], ["O", "8h", 0.1235, 0.4031, 0]], "relaxed_in": "r²SCAN+U (U = 3 eV on Cu)", "starting_structure": "a measured one from the Crystallography Open Database"}, "values": {"lowest_optical_vibration_at_Γ_in_cm⁻¹": 34, "highest_vibration_at_Γ_without_the_longitudinal_shift_in_cm⁻¹": 798}, "notes_on_the_results": {"notes": ["Optical vibrations at Γ in cm⁻¹, each with the element that has the largest share of its kinetic energy: 34 (72% As), 52 (×2, 64% As), 62 (65% O), 65 (77% As), 69 (×2, 47% As), 70 (73% As), 83 (×2, 47% As), 88 (57% O), 99 (×2, 80% Cu), 119 (69% As), 124 (×2, 90% O), 133 (72% As), 136 (×2, 55% O), 137 (70% As), 138 (72% As), 166 (54% O), 174 (57% O), 176 (×2, 62% As), 186 (55% As), 192 (×2, 63% Cu), 203 (65% As), 221 (58% O), 236 (55% O), 250 (73% As), 251 (×2, 41% O), 262 (81% As), 270 (×2, 58% O), 272 (×2, 56% As), 304 (59% O), 327 (50% O), 374 (56% O), 381 (×2, 82% O), 399 (62% O), 400 (×2, 98% O), 415 (×2, 44% O), 424 (47% O), 430 (73% O), 440 (55% O), 446 (×2, 75% O), 462 (83% O), 483 (86% O), 485 (85% O), 485 (×2, 86% O), 494 (81% O), 506 (×2, 77% O), 509 (78% O), 509 (77% O), 537 (83% O), 566 (98% O), 567 (×2, 93% O), 579 (100% O), 591 (×2, 89% O), 625 (90% O), 646 (92% O), 714 (×2, 89% O), 751 (×2, 90% O), 755 (91% O), 771 (91% O), 785 (90% O), 798 (89% O). In a polar crystal these are the transverse frequencies.", "Each element's frequency in cm⁻¹, if one of its atoms moved in every primitive cell, all in step, with the other atoms held, as a root mean square over sites and directions: Cu 251, As 282 and O 478. The root mean square of all the frequencies at Γ, with the three acoustic ones as zero, is 403 cm⁻¹."]}, "run_times": {"this_calculation": ["Our DFT code, r²SCAN+U finite-difference Γ-point phonons with their ground state (28 atoms, 54 k-points, spin-polarised): 9.6 min on 16 vCPUs (AMD EPYC)."]}}